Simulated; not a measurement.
{"formula": "SrSe2O5", "space_group": "P-1", "property": "phonon spectrum", "method": {"name": "harmonic phonons by finite displacements in r²SCAN", "program": "The DFT code for the forces and phonopy 4.13 for the interpolation, with our own scripts for the force constants and sums", "known_error": "In our tests of r²SCAN on insulators without moments, the highest optical frequency at Γ, without any longitudinal shift, was typically 1.3% from the measured one (91 crystals) and the entropy at 298 K 1.2% (62), with nine in ten within about 6 and 4%, but one soft polar mode was 30% too low."}, "notes": ["The force constants are from frozen waves at 8 distinct wavevectors, on a superlattice that is at least 13 Å across.", "The LO–TO splitting is from Born charges and ε∞ found by perturbation theory with r²SCAN.", "The optical frequencies at Γ are without the shift of the longitudinal modes.", "The sums over the modes are given whether or not the crystal survives to each temperature, and leave out anharmonicity and thermal expansion.", "An instability between the calculated wavevectors could be missed, as could a weak one to a uniform strain.", "The Debye temperature is that of a Debye spectrum with the same mean frequency, and can lie far from the usual one, which rests on the sound waves.", "The dispersion's lines are in the reciprocal axes of the conventional cell, and run from Γ up to the wave that doubles the primitive cell. A point with * is interpolated, which is least sure for the lowest branches, and can make a real mode imaginary. At ζ = 0 the longitudinal modes have their shift for that direction. Only the lowest and the highest modes are listed, and … stands for the rest.", "Wavevectors q are in the reciprocal axes of the conventional cell.", "The remaining notes are on the crystal's structure and ground state.", "The gap in r²SCAN is typically 20 to 30% too narrow, by our tests."], "structure": {"cell": {"a": 6.932, "b": 6.993, "c": 10.909, "alpha": 85.22, "beta": 81.45, "gamma": 79.67}, "sites": [["Sr", "2i", 0.1838, 0.1081, 0.2567], ["Sr", "2i", 0.3058, 0.142, 0.6079], ["Se", "2i", 0.0826, 0.6645, 0.1211], ["Se", "2i", 0.1987, 0.6607, 0.4589], ["Se", "2i", 0.3743, 0.2306, 0.9331], ["Se", "2i", 0.3822, 0.6654, 0.714], ["O", "2i", 0.0321, 0.2754, 0.4726], ["O", "2i", 0.038, 0.7887, 0.2513], ["O", "2i", 0.1629, 0.402, 0.877], ["O", "2i", 0.1852, 0.8385, 0.7339], ["O", "2i", 0.1973, 0.4472, 0.1645], ["O", "2i", 0.2598, 0.0683, 0.0199], ["O", "2i", 0.2928, 0.8673, 0.4459], ["O", "2i", 0.3163, 0.528, 0.5956], ["O", "2i", 0.4495, 0.212, 0.3691], ["O", "2i", 0.4696, 0.1297, 0.7991]], "relaxed_in": "r²SCAN", "starting_structure": "a calculated one from the Materials Project"}, "values": {"has_imaginary_modes": false, "highest_frequency_cm-1": 908, "optical_frequencies_at_gamma_cm-1": [54, 60, 62, 70, 72, 77, 84, 84, 88, 91, 94, 100, 101, 105, 112, 115, 116, 118, 123, 127, 129, 132, 140, 144, 144, 148, 153, 153, 156, 162, 162, 167, 169, 174, 177, 178, 178, 187, 189, 196, 201, 205, 216, 225, 235, 235, 243, 277, 279, 284, 287, 290, 294, 306, 320, 352, 365, 366, 368, 373, 380, 385, 391, 406, 410, 416, 418, 426, 429, 486, 488, 505, 505, 518, 520, 532, 537, 768, 772, 781, 782, 795, 800, 829, 832, 845, 853, 860, 867, 875, 882, 883, 886], "highest_longitudinal_frequency_at_gamma_cm-1": 908, "frequencies_at_zone_boundary_cm-1": {"q = (0, 0, 1/2)": [19, 29, 39, 45, 48, 63, 71, 72, 77, 79, 86, 87, 93, 94, 100, 107, 111, 112, 113, 116, 121, 124, 128, 129, 131, 136, 141, 145, 147, 152, 158, 161, 163, 165, 168, 169, 172, 176, 182, 183, 190, 191, 196, 201, 208, 215, 228, 232, 237, 243, 277, 279, 282, 287, 290, 296, 309, 321, 354, 365, 368, 370, 373, 382, 388, 397, 410, 413, 418, 420, 425, 430, 488, 501, 504, 507, 521, 522, 533, 556, 773, 774, 782, 792, 796, 800, 828, 844, 849, 854, 860, 874, 878, 879, 883, 891], "q = (0, 1/2, 0)": [39, 46, 51, 59, 59, 61, 69, 73, 77, 80, 86, 92, 95, 99, 101, 102, 109, 109, 116, 116, 118, 121, 128, 128, 129, 133, 137, 139, 145, 147, 153, 159, 160, 164, 169, 170, 174, 178, 183, 185, 188, 195, 199, 206, 210, 215, 230, 236, 238, 240, 277, 278, 284, 289, 290, 294, 311, 320, 354, 359, 370, 371, 374, 383, 393, 394, 406, 408, 411, 412, 427, 434, 481, 488, 503, 512, 513, 528, 538, 542, 768, 772, 785, 790, 793, 814, 822, 833, 841, 857, 861, 872, 880, 882, 891, 902], "q = (0, 1/2, 1/2)": [43, 48, 54, 55, 63, 64, 68, 72, 79, 82, 83, 92, 92, 99, 102, 107, 108, 111, 113, 114, 115, 121, 124, 127, 130, 136, 138, 142, 144, 148, 150, 157, 161, 164, 167, 170, 175, 178, 182, 185, 189, 196, 198, 208, 209, 215, 231, 235, 237, 239, 277, 278, 285, 288, 291, 295, 307, 324, 354, 359, 370, 371, 380, 380, 388, 391, 407, 408, 411, 415, 427, 433, 481, 486, 508, 513, 513, 531, 537, 539, 767, 773, 782, 787, 798, 814, 820, 834, 841, 858, 860, 876, 878, 882, 895, 896], "q = (1/2, 0, 1/2)": [43, 53, 54, 57, 63, 64, 69, 72, 73, 80, 84, 85, 89, 92, 104, 105, 106, 110, 115, 116, 120, 122, 127, 127, 135, 139, 142, 144, 145, 150, 151, 160, 160, 164, 169, 170, 171, 174, 179, 180, 183, 188, 193, 196, 205, 207, 230, 234, 238, 242, 279, 281, 284, 287, 289, 298, 321, 330, 353, 358, 367, 367, 376, 388, 389, 397, 402, 408, 416, 421, 425, 432, 480, 492, 502, 505, 519, 530, 530, 599, 770, 770, 778, 785, 807, 810, 821, 843, 844, 859, 861, 866, 871, 881, 891, 898], "q = (1/2, 0, 0)": [46, 51, 54, 55, 59, 64, 69, 72, 77, 78, 82, 86, 86, 94, 99, 100, 109, 114, 115, 115, 123, 123, 130, 133, 136, 138, 141, 141, 142, 147, 153, 160, 161, 167, 167, 170, 171, 176, 180, 182, 182, 187, 192, 195, 206, 207, 231, 235, 236, 243, 278, 281, 287, 289, 289, 295, 322, 333, 353, 360, 369, 369, 375, 383, 388, 390, 400, 410, 416, 420, 426, 431, 479, 491, 500, 506, 521, 524, 553, 579, 763, 773, 782, 784, 811, 813, 830, 836, 845, 854, 864, 865, 876, 879, 887, 899], "q = (1/2, 1/2, 0)": [49, 56, 59, 62, 69, 70, 73, 77, 84, 86, 90, 92, 97, 97, 102, 102, 104, 110, 112, 113, 114, 119, 123, 127, 135, 135, 140, 142, 144, 145, 149, 156, 158, 165, 165, 170, 172, 175, 179, 184, 187, 188, 192, 197, 208, 213, 234, 236, 237, 238, 278, 281, 287, 287, 290, 294, 322, 332, 354, 362, 368, 370, 370, 378, 390, 396, 403, 404, 409, 412, 425, 433, 485, 488, 504, 504, 530, 535, 537, 557, 764, 767, 775, 788, 800, 816, 829, 839, 851, 856, 861, 872, 874, 877, 889, 900], "q = (1/2, 1/2, 1/2)": [50, 52, 62, 63, 65, 72, 75, 78, 83, 85, 91, 94, 95, 97, 99, 101, 107, 110, 110, 115, 116, 119, 124, 129, 131, 133, 140, 141, 146, 149, 150, 154, 159, 163, 166, 168, 170, 172, 177, 184, 188, 191, 196, 198, 208, 211, 233, 235, 236, 239, 278, 279, 286, 286, 290, 299, 320, 333, 354, 365, 367, 369, 370, 383, 387, 394, 403, 406, 408, 414, 426, 432, 484, 485, 502, 506, 528, 528, 548, 558, 764, 769, 774, 784, 810, 813, 819, 839, 856, 856, 858, 871, 875, 875, 894, 897]}, "dispersion_cm-1": {"(ζ, 0, 0)": {"ζ = 0": [0, 0, 0, 54, 60, 63, 72, 72, 77, 84, 84, 88, 92, 94, 100, 102, 106, "…", 867, 879, 882, 883, 898], "ζ = 1/4*": [24, 27, 49, 56, 61, 66, 72, 72, 74, 77, 83, 87, 90, 95, 100, "…", 866, 876, 881, 885, 899], "ζ = 1/2": [46, 51, 54, 55, 59, 65, 69, 72, 77, 78, 82, 86, 86, 94, 99, "…", 865, 876, 879, 887, 899]}, "(0, ζ, 0)": {"ζ = 0": [0, 0, 0, 54, 60, 64, 70, 72, 77, 84, 84, 88, 92, 94, 100, 102, 105, "…", 871, 879, 882, 883, 904], "ζ = 1/4*": [24, 26, 45, 57, 59, 63, 69, 71, 73, 82, 86, 90, 94, 98, 101, "…", 871, 879, 882, 887, 903], "ζ = 1/2": [39, 47, 51, 59, 59, 61, 69, 73, 77, 80, 86, 92, 95, 99, 101, "…", 872, 880, 881, 891, 902]}, "(0, 0, ζ)": {"ζ = 0": [0, 0, 0, 54, 60, 63, 71, 72, 77, 84, 84, 88, 92, 94, 100, 104, 107, "…", 874, 875, 882, 883, 890], "ζ = 1/4*": [12, 17, 28, 48, 53, 67, 71, 73, 75, 80, 86, 90, 92, 93, 98, "…", 874, 876, 881, 883, 890], "ζ = 1/2": [19, 29, 39, 45, 48, 63, 71, 72, 77, 79, 86, 87, 93, 94, 100, "…", 874, 878, 879, 883, 891]}}, "density_of_states": {"bin_width_cm-1": 50, "percent_of_modes": [2, 13, 16, 14, 7, 6, 2, 8, 6, 2, 5, 1, 0, 0, 0, 5, 5, 7, 0]}, "mean_frequency_cm-1": 335, "mean_frequency_by_element_cm-1": {"Sr": 132, "Se": 246, "O": 411}, "debye_temperature_of_the_mean_frequency_K": 642, "widest_gap_cm-1": 160, "branch_groups": [{"branches": 46, "range_cm-1": [0, 218], "kinetic_energy_percent": {"O": 40, "Se": 34, "Sr": 25}}, {"branches": 4, "range_cm-1": [225, 243], "kinetic_energy_percent": {"O": 72, "Se": 24}}, {"branches": 6, "range_cm-1": [277, 299], "kinetic_energy_percent": {"O": 80, "Se": 19}}, {"branches": 2, "range_cm-1": [306, 333], "kinetic_energy_percent": {"O": 88, "Se": 10}}, {"branches": 14, "range_cm-1": [352, 434], "kinetic_energy_percent": {"O": 83, "Se": 16}}, {"branches": 8, "range_cm-1": [479, 603], "kinetic_energy_percent": {"O": 86, "Se": 13}}, {"branches": 16, "range_cm-1": [763, 908], "kinetic_energy_percent": {"O": 84, "Se": 16}}], "zero_point_energy_meV_per_atom": 62.3, "vibrational_free_energy_meV_per_atom": {"50 K": 62, "100 K": 59, "200 K": 46, "298 K": 25, "600 K": -77, "1000 K": -267}, "vibrational_entropy_J_per_K_mol_atoms": {"50 K": 2.6, "100 K": 7.9, "200 K": 17.2, "298 K": 24.4, "600 K": 39.4, "1000 K": 51.5}, "isochoric_heat_capacity_J_per_K_mol_atoms": {"50 K": 4.9, "100 K": 10.5, "200 K": 16.4, "298 K": 19.5, "600 K": 23.1, "1000 K": 24.2}, "isochoric_specific_heat_at_298_K_J_per_g_K": 0.478, "mean_on_site_force_constant_N_per_m": {"Sr": 105, "Se": 539, "O": 224}, "rms_displacement_along_one_axis_at_298_K_Å": {"Sr": 0.099, "Se": 0.103, "O": 0.126}, "rms_displacement_along_one_axis_at_0_K_Å": {"Sr": 0.042, "Se": 0.042, "O": 0.066}, "rms_displacement_by_axis_at_298_K_Å": {"Sr": {"a": 0.095, "b": 0.101, "c": 0.102}, "Se": {"a": 0.102, "b": 0.105, "c": 0.103}, "O": {"a": 0.125, "b": 0.126, "c": 0.129}}}, "ground_state": {"method": "r²SCAN", "program": "dft", "energy_above_hull_meV_per_atom": 0, "magnetic_order": "none"}, "notes_on_the_results": {"notes": ["The zone's boundary is listed only where a wave doubles the cell. The softest mode there has 43% of its kinetic energy on Se, 32% on Sr and 25% on O."]}, "run_times": {"this_property": ["r²SCAN single point, 433 runs: from 11 s (32 atoms, 32 k-points) to 47 s (64 atoms, 16 k-points) on 16 vCPUs (AMD EPYC), summing to 3.3 h.", "r²SCAN DFPT permittivity and Born charges with their ground state (32 atoms, 24 k-points, further k-points of its own for the field's response): 41 s on 16 vCPUs (AMD EPYC).", "phonopy, phonon spectrum and thermal properties from given force constants (32 atoms): 15 s on 4 vCPUs (AMD EPYC).", "phonopy, phonon density of states from given force constants (32 atoms): 6 s on 4 vCPUs (AMD EPYC).", "phonopy, phonon dispersion from given force constants (32 atoms): 2 s on 4 vCPUs (AMD EPYC).", "Together these used 53 vCPU-hours."]}}